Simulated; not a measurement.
{"series": "Wet etching of SiF₂–NH in the ring SiF₂NH(SiH₂NH)₂, with 3 further water molecules", "what_changes": "the etchant", "about": "These values are gathered from the members' own records, and the series may have further members that aren't given here. A pair of members is compared in the methods that have both. The methods disagree on it if two put it in opposite orders, each by more than any stated margin, and it's otherwise too close to tell if one is within that margin. Signs are counted likewise. A percentage is null where the mean size is within the margin. Agreement between methods doesn't show that they're right.", "quantities": [{"quantity": "the free-energy barrier at 25 °C, in kJ/mol, as the largest rise from the separate reactants, their complex or an intermediate", "methods_and_checks": ["Each cluster is a free molecule, whose name gives the bond that breaks after a dash, or as atoms 1 and 2 of its SMILES, and one step's rate isn't a film's etch rate. The functionals' values are def2-TZVPD single points by PySCF 2.15.1, in SMD water unless another continuum is named, on B3LYP-D4's structures, which a learned potential proposed, and with B3LYP-D4's vibrations. Any CCSD(T) is Psi4 1.11's DLPNO, with MP2's correction to the basis limit and ωB97M-V's solvation. The separate reactants are the cluster alone, and the etchant with its waters, each at 1 mol/L but for water, which is pure. Every method's barrier is along the path whose top is the lowest found by ωB97M-V, though it may start from a minimum beside that path, and every method's highest free energy is on that same path, which needn't be the lowest by the other methods. These calculations missed their check against measurements. ωB97M-V's barriers are 13 kJ/mol (17%) off on average for molecules in water, and order 49 of 53 clearly different pairs rightly, but its differences are about as far off as the measured ones are large. Against films' etch rates it's 27 kJ/mol (30%) off for Si, Ge and their compounds, and 44 (54%) too low for metals' oxides. It orders only 24 of 35 clear pairs of films rightly, and wrongly makes nitride faster than silica in dilute HF, and Ge slower than Si in H₂O₂.", {"for": ["OH⁻", "H₃O⁺ (hydrolysis)", "water, helped by H₃PO₄"], "about": "Water's own path also runs in such a bath, so a barrier above water's doesn't mean that this etchant slows the step."}, {"for": ["HF with H₃O⁺"], "about": "The etchant's parts start together, and the cost of bringing them together from a dilute bath is left out."}], "members": [{"member": "water", "note": "Associative.", "ωB97M-V": 56.7, "PBE0-D3(BJ)": 57.2, "r²SCAN-D4": 52.5, "LC-ωPBE-D3(BJ)": 54.5, "ωB97M-V in C-PCM": 64.3}, {"member": "OH⁻", "note": "Associative.", "ωB97M-V": 53.5, "PBE0-D3(BJ)": 59.0, "r²SCAN-D4": 49.4, "LC-ωPBE-D3(BJ)": 62.1, "ωB97M-V in C-PCM": 50.6}, {"member": "H₃O⁺ (hydrolysis)", "note": "Associative.", "ωB97M-V": 58.4, "PBE0-D3(BJ)": 63.9, "r²SCAN-D4": 64.4, "LC-ωPBE-D3(BJ)": 60.3, "ωB97M-V in C-PCM": 62.0}, {"member": "HF", "note": "Associative.", "ωB97M-V": 49.2, "PBE0-D3(BJ)": 54.6, "r²SCAN-D4": 45.5, "LC-ωPBE-D3(BJ)": 52.8, "ωB97M-V in C-PCM": 56.7}, {"member": "F⁻", "note": "Associative.", "ωB97M-V": 71.8, "PBE0-D3(BJ)": 76.6, "r²SCAN-D4": 70.5, "LC-ωPBE-D3(BJ)": 76.5, "ωB97M-V in C-PCM": 65.8}, {"member": "HF₂⁻", "note": "Associative.", "ωB97M-V": 68.7, "PBE0-D3(BJ)": 75.7, "r²SCAN-D4": 60.9, "LC-ωPBE-D3(BJ)": 76.7, "ωB97M-V in C-PCM": 66.2}, {"member": "HF with H₃O⁺", "note": "Associative. Its zero leaves out the coming together of HF and H₃O⁺ from a dilute bath, whose free energy is +21 kJ/mol by ωB97M-V at 1 mol/L, from three waters round each.", "ωB97M-V": 24.3, "PBE0-D3(BJ)": 33.0, "r²SCAN-D4": 31.5, "LC-ωPBE-D3(BJ)": 27.0, "ωB97M-V in C-PCM": 21.2}, {"member": "water, helped by H₃PO₄", "note": "Associative. Its record lists a doubt.", "ωB97M-V": 76.5, "PBE0-D3(BJ)": 71.8, "r²SCAN-D4": 72.6, "LC-ωPBE-D3(BJ)": 80.2, "ωB97M-V in C-PCM": 85.4}], "agreement": {"margin": 4.0, "all methods": {"on_each_member's_sign": {"agree": 8, "disagree": 0}, "on_each_pair's_order": {"agree": 16, "disagree": 3, "too_close_to_tell": 9}}, "PBE0-D3(BJ) against ωB97M-V": {"on_each_member's_sign": {"agree": 8, "disagree": 0}, "on_each_pair's_order": {"agree": 22, "disagree": 1, "too_close_to_tell": 5}, "mean_difference": 4.09, "mean_absolute_difference_as_percent_of_the_mean_size": 9.2, "mean_absolute_difference_in_changes_between_members_as_percent_of_their_mean_size": 24.4}, "r²SCAN-D4 against ωB97M-V": {"on_each_member's_sign": {"agree": 8, "disagree": 0}, "on_each_pair's_order": {"agree": 22, "disagree": 0, "too_close_to_tell": 6}, "mean_difference": -1.48, "mean_absolute_difference_as_percent_of_the_mean_size": 8.3, "mean_absolute_difference_in_changes_between_members_as_percent_of_their_mean_size": 31.3}, "LC-ωPBE-D3(BJ) against ωB97M-V": {"on_each_member's_sign": {"agree": 8, "disagree": 0}, "on_each_pair's_order": {"agree": 21, "disagree": 0, "too_close_to_tell": 7}, "mean_difference": 3.87, "mean_absolute_difference_as_percent_of_the_mean_size": 7.7, "mean_absolute_difference_in_changes_between_members_as_percent_of_their_mean_size": 21.3}, "ωB97M-V in C-PCM against ωB97M-V": {"on_each_member's_sign": {"agree": 8, "disagree": 0}, "on_each_pair's_order": {"agree": 21, "disagree": 1, "too_close_to_tell": 6}, "mean_difference": 1.64, "mean_absolute_difference_as_percent_of_the_mean_size": 9.2, "mean_absolute_difference_in_changes_between_members_as_percent_of_their_mean_size": 37.1}}}, {"quantity": "the path's highest free energy above the separate reactants at 25 °C, in kJ/mol", "methods_and_checks": ["Each cluster is a free molecule, whose name gives the bond that breaks after a dash, or as atoms 1 and 2 of its SMILES, and one step's rate isn't a film's etch rate. The functionals' values are def2-TZVPD single points by PySCF 2.15.1, in SMD water unless another continuum is named, on B3LYP-D4's structures, which a learned potential proposed, and with B3LYP-D4's vibrations. Any CCSD(T) is Psi4 1.11's DLPNO, with MP2's correction to the basis limit and ωB97M-V's solvation. The separate reactants are the cluster alone, and the etchant with its waters, each at 1 mol/L but for water, which is pure. Every method's barrier is along the path whose top is the lowest found by ωB97M-V, though it may start from a minimum beside that path, and every method's highest free energy is on that same path, which needn't be the lowest by the other methods. These calculations missed their check against measurements. ωB97M-V's barriers are 13 kJ/mol (17%) off on average for molecules in water, and order 49 of 53 clearly different pairs rightly, but its differences are about as far off as the measured ones are large. Against films' etch rates it's 27 kJ/mol (30%) off for Si, Ge and their compounds, and 44 (54%) too low for metals' oxides. It orders only 24 of 35 clear pairs of films rightly, and wrongly makes nitride faster than silica in dilute HF, and Ge slower than Si in H₂O₂.", {"for": ["OH⁻", "H₃O⁺ (hydrolysis)", "water, helped by H₃PO₄"], "about": "Water's own path also runs in such a bath, so a barrier above water's doesn't mean that this etchant slows the step."}, {"for": ["HF with H₃O⁺"], "about": "The etchant's parts start together, and the cost of bringing them together from a dilute bath is left out."}], "members": [{"member": "water", "ωB97M-V": 56.7, "PBE0-D3(BJ)": 57.2, "r²SCAN-D4": 52.5, "LC-ωPBE-D3(BJ)": 54.5, "ωB97M-V in C-PCM": 64.3}, {"member": "OH⁻", "ωB97M-V": 53.5, "PBE0-D3(BJ)": 59.0, "r²SCAN-D4": 49.4, "LC-ωPBE-D3(BJ)": 62.1, "ωB97M-V in C-PCM": 50.6}, {"member": "H₃O⁺ (hydrolysis)", "ωB97M-V": 58.4, "PBE0-D3(BJ)": 63.9, "r²SCAN-D4": 64.4, "LC-ωPBE-D3(BJ)": 60.3, "ωB97M-V in C-PCM": 61.2}, {"member": "HF", "ωB97M-V": 49.2, "PBE0-D3(BJ)": 54.6, "r²SCAN-D4": 45.5, "LC-ωPBE-D3(BJ)": 52.8, "ωB97M-V in C-PCM": 56.7}, {"member": "F⁻", "ωB97M-V": 71.8, "PBE0-D3(BJ)": 76.6, "r²SCAN-D4": 70.5, "LC-ωPBE-D3(BJ)": 76.5, "ωB97M-V in C-PCM": 65.8}, {"member": "HF₂⁻", "ωB97M-V": 68.7, "PBE0-D3(BJ)": 75.7, "r²SCAN-D4": 60.9, "LC-ωPBE-D3(BJ)": 76.7, "ωB97M-V in C-PCM": 66.2}, {"member": "HF with H₃O⁺", "ωB97M-V": 24.3, "PBE0-D3(BJ)": 33.0, "r²SCAN-D4": 31.5, "LC-ωPBE-D3(BJ)": 27.0, "ωB97M-V in C-PCM": 21.2}, {"member": "water, helped by H₃PO₄", "ωB97M-V": 43.7, "PBE0-D3(BJ)": 44.6, "r²SCAN-D4": 43.5, "LC-ωPBE-D3(BJ)": 40.4, "ωB97M-V in C-PCM": 44.9}], "agreement": {"margin": 4.0, "all methods": {"on_each_member's_sign": {"agree": 8, "disagree": 0}, "on_each_pair's_order": {"agree": 18, "disagree": 2, "too_close_to_tell": 8}}, "PBE0-D3(BJ) against ωB97M-V": {"on_each_member's_sign": {"agree": 8, "disagree": 0}, "on_each_pair's_order": {"agree": 24, "disagree": 0, "too_close_to_tell": 4}, "mean_difference": 4.79, "mean_absolute_difference_as_percent_of_the_mean_size": 9.0, "mean_absolute_difference_in_changes_between_members_as_percent_of_their_mean_size": 18.5}, "r²SCAN-D4 against ωB97M-V": {"on_each_member's_sign": {"agree": 8, "disagree": 0}, "on_each_pair's_order": {"agree": 22, "disagree": 0, "too_close_to_tell": 6}, "mean_difference": -1.01, "mean_absolute_difference_as_percent_of_the_mean_size": 8.1, "mean_absolute_difference_in_changes_between_members_as_percent_of_their_mean_size": 34.8}, "LC-ωPBE-D3(BJ) against ωB97M-V": {"on_each_member's_sign": {"agree": 8, "disagree": 0}, "on_each_pair's_order": {"agree": 23, "disagree": 0, "too_close_to_tell": 5}, "mean_difference": 3.0, "mean_absolute_difference_as_percent_of_the_mean_size": 8.2, "mean_absolute_difference_in_changes_between_members_as_percent_of_their_mean_size": 29.4}, "ωB97M-V in C-PCM against ωB97M-V": {"on_each_member's_sign": {"agree": 8, "disagree": 0}, "on_each_pair's_order": {"agree": 22, "disagree": 1, "too_close_to_tell": 5}, "mean_difference": 0.575, "mean_absolute_difference_as_percent_of_the_mean_size": 7.9, "mean_absolute_difference_in_changes_between_members_as_percent_of_their_mean_size": 34.6}}}, {"quantity": "the free energy of the whole reaction with the neutral reagent, between separate molecules with no explicit water at 25 °C, in kJ/mol", "methods_and_checks": ["Each cluster is a free molecule, whose name gives the bond that breaks after a dash, or as atoms 1 and 2 of its SMILES, and one step's rate isn't a film's etch rate. The functionals' values are def2-TZVPD single points by PySCF 2.15.1, in SMD water unless another continuum is named, on B3LYP-D4's structures, which a learned potential proposed, and with B3LYP-D4's vibrations. Any CCSD(T) is Psi4 1.11's DLPNO, with MP2's correction to the basis limit and ωB97M-V's solvation. The separate reactants are the cluster alone, and the etchant with its waters, each at 1 mol/L but for water, which is pure.", "Against eight measured equilibria, ωB97M-V's net reactions are 28 kJ/mol (109%) too favourable for the four in which HF replaces a borate's OH, and 6 (47%) off on average for the rest.", {"for": ["HF"], "about": "Against the NBS tables (Wagman et al., J. Phys. Chem. Ref. Data 11, Suppl. 2, 1982), ωB97M-V in SMD hydrates a lone HF 14 kJ/mol (43%) too weakly, and a water 4 kJ/mol (16%) too strongly, which by itself makes the side with HF too high."}], "members": [{"member": "water", "ωB97M-V": -27.5, "PBE0-D3(BJ)": -31.9, "r²SCAN-D4": -37.4, "LC-ωPBE-D3(BJ)": -24.6, "CCSD(T)": -24.8, "ωB97M-V in C-PCM": -32.3}, {"member": "HF", "ωB97M-V": -41.8, "PBE0-D3(BJ)": -37.8, "r²SCAN-D4": -48.6, "LC-ωPBE-D3(BJ)": -34.9, "CCSD(T)": -40.2, "ωB97M-V in C-PCM": -42.2}], "agreement": {"margin": 4.0, "all methods": {"on_each_member's_sign": {"agree": 2, "disagree": 0}, "on_each_pair's_order": {"agree": 1, "disagree": 0}}, "PBE0-D3(BJ) against ωB97M-V": {"on_each_member's_sign": {"agree": 2, "disagree": 0}, "on_each_pair's_order": {"agree": 1, "disagree": 0}, "mean_difference": -0.2, "mean_absolute_difference_as_percent_of_the_mean_size": 12.1, "mean_absolute_difference_in_changes_between_members_as_percent_of_their_mean_size": 58.7}, "r²SCAN-D4 against ωB97M-V": {"on_each_member's_sign": {"agree": 2, "disagree": 0}, "on_each_pair's_order": {"agree": 1, "disagree": 0}, "mean_difference": -8.35, "mean_absolute_difference_as_percent_of_the_mean_size": 24.1, "mean_absolute_difference_in_changes_between_members_as_percent_of_their_mean_size": 21.7}, "LC-ωPBE-D3(BJ) against ωB97M-V": {"on_each_member's_sign": {"agree": 2, "disagree": 0}, "on_each_pair's_order": {"agree": 1, "disagree": 0}, "mean_difference": 4.9, "mean_absolute_difference_as_percent_of_the_mean_size": 14.1, "mean_absolute_difference_in_changes_between_members_as_percent_of_their_mean_size": 28.0}, "CCSD(T) against ωB97M-V": {"on_each_member's_sign": {"agree": 2, "disagree": 0}, "on_each_pair's_order": {"agree": 1, "disagree": 0}, "mean_difference": 2.15, "mean_absolute_difference_as_percent_of_the_mean_size": 6.2, "mean_absolute_difference_in_changes_between_members_as_percent_of_their_mean_size": 7.7}, "ωB97M-V in C-PCM against ωB97M-V": {"on_each_member's_sign": {"agree": 2, "disagree": 0}, "on_each_pair's_order": {"agree": 1, "disagree": 0}, "mean_difference": -2.6, "mean_absolute_difference_as_percent_of_the_mean_size": 7.5, "mean_absolute_difference_in_changes_between_members_as_percent_of_their_mean_size": 30.8}}}]}